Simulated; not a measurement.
{"formula": "Mn3Al2Si3O12", "space_group": "Ia-3d", "property": "relaxed structure and ground state", "method": {"name": "BEEF-vdW", "program": "VASP 6.6.1", "in_general": "The crystal is relaxed with density functional theory in VASP, a plane-wave PAW code, using BEEF-vdW, a nonlocal van der Waals functional that was trained on molecules, solids and surfaces, with spin. DFT starts from a learned potential's guess (PET-MAD or PET-OMat) where that lies near the starting structure, and from the starting structure too where the guess goes far. A few collinear magnetic orders are tried wherever a moment survives, and the relaxation keeps the starting symmetry unless such an order lowers it. All this is at 0 K, for perfectly ordered crystals, without zero-point energy, spin–orbit coupling or a Hubbard U. VASP gives the energies, forces and stresses, and our own optimiser moves the atoms and the cell, with the stress corrected for the finite cutoff."}, "structure": {"cell": {"a": 11.754}, "sites": [["Mn", "24c", 0.125, 0, 0.25], ["Al", "16a", 0, 0, 0], ["Si", "24d", 0.375, 0, 0.25], ["O", "96h", 0.035, 0.0465, 0.6524]], "relaxed_in": "BEEF-vdW", "starting_structure": "a measured one from the Crystallography Open Database", "before_relaxation": {"space_group": "Ia-3d", "cell": {"a": 11.615}, "sites": [["Mn", "24c", 0.125, 0, 0.25], ["Al", "16a", 0, 0, 0], ["Si", "24d", 0.375, 0, 0.25], ["O", "96h", 0.0348, 0.0479, 0.6523]]}}, "values": {"volume_Å3_per_atom": 10.15, "density_g_per_cm3": 4.05, "formation_energy_eV_per_atom": -2.485, "band_gap_eV": 2.71, "least_direct_gap_eV": 2.72, "magnetic_order": "antiferromagnetic", "net_spin_moment_μB_per_formula_unit": 0.0, "largest_atomic_spin_moment_μB": 4.3}, "measured": ["Measured at 298 K: a = 11.615 Å (Rodehorst et al., American Mineralogist 87, 542, 2002; COD 9002692). The relaxed volume is 3.6% larger. In the measured cell, the relaxed fractional coordinates put every atom within 0.02 Å of its measured place."], "notes_on_the_results": {"notes": ["Relaxed Mn₃Al₂Si₃O₁₂: space group Ia-3d, 80 atoms in the primitive cell, 10.15 Å³ per atom, 4.05 g/cm³", "Neighbours: Mn has 8 O (4 at 2.27 and 4 at 2.45 Å). Al has 6 O at 1.92 Å [AlO₆ octahedron]. Si has 4 O at 1.65 Å [SiO₄ tetrahedron, angles 100 to 114°]. O has 1 Si at 1.65 Å, 1 Al at 1.92 Å (Si–O–Al 134°) and 2 Mn at 2.27 and 2.45 Å. The shortest Mn–Si distance is 2.94 Å, Mn–Al 3.29 Å, Al–Si 3.29 Å, Mn–Mn 3.60 Å and Si–Si 3.60 Å.", "Formation energy: −2.485 eV per atom, from α-Mn (space group I-43m, taken as ferrimagnetic, unlike the real metal), fcc Al (space group Fm-3m), Si (space group Fd-3m) and O₂ molecules.", "Magnetism: antiferromagnetic, with no net moment. Spins are opposed in 2/3 of the Mn–Mn pairs at 3.60 Å. The moments within atomic spheres, whose radii are about 0.4 of each atom's shortest bond and so grow with it, are Mn ±4.30; O ±0.04 and 0.00 μB. A doubled cell would be over our limit of 80 atoms, so spins that are one cell apart were parallel in every start.", "This is the lowest state found from six collinear starts. On the structure relaxed from parallel spins, rougher runs with fewer k-points give the states these energies in meV per Mn, by the share of Mn–Mn pairs that are opposed: this order (2/3 at 3.60 Å, 1/3 at 5.50 Å and all at 5.88 Å), −10.3; half at 3.60 Å, half at 5.50 Å and none at 5.88 Å, −8.6; 2/3 at 3.60 Å, 2/3 at 5.50 Å and none at 5.88 Å, −8.5; half at 3.60 Å, half at 5.50 Å and all at 5.88 Å, −6.5; parallel, 0. With the full k-points, and relaxed only where that promised a gain, this state lies 10.3 meV per Mn below parallel spins. Relaxing this order promised next to no gain, so its structure is the one to which the parallel start relaxed. The list leaves out further states, from −3.0 up.", "Band gap (BEEF-vdW): 2.71 eV, indirect, from N to Γ. The least direct gap is 2.72 eV, at N."]}, "run_times": {"this_calculation": ["The learned potential PET-OMat, first guess at the structure, which DFT may not use (80 atoms): 19 s on 4 vCPUs (Intel Xeon).", "VASP, BEEF-vdW single point, 10 runs (80 atoms, spin-polarised): from 5.3 min (2×2×2 k-mesh, light settings) to 34 min (3×3×3 k-mesh) on 32 vCPUs, summing to 2.0 h.", "The learned potential PET-OMat, finite-difference Hessian to precondition DFT's relaxation (80 atoms): 11 s on 4 vCPUs (AMD EPYC).", "VASP, BEEF-vdW relaxation (80 atoms, 2×2×2 k-mesh, spin-polarised, 3 steps): 33 min on 32 vCPUs (AMD EPYC).", "VASP, BEEF-vdW single point with band energies (80 atoms, 3×3×3 k-mesh, bands at 27 k-points, spin-polarised): 2.3 h on 32 vCPUs (Intel Xeon).", "Together these used 156 vCPU-hours."]}}